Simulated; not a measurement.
{"title": "K dissolved in HfC", "series": ["Guests in HfC, on the Hf site", "K in conducting carbides, on a metal's site"], "method": "Plane-wave PAW DFT in our DFT code, in a neutral periodic cell of the ideal crystal, of fixed size, at 0 K, with no zero-point energy or spin–orbit coupling. The learned potential PET-OMat-S 1.0 proposed starting structures, and gives none of the values. r²SCAN relaxed them with quicker settings: a 2×2×2 k-mesh, a smearing of 0.2 eV, coarser grids, larger cores for a host's late metals, and plane waves that fade out around 390 eV. r²SCAN's energies are single points at those structures, on a 5×5×5 mesh (interpolated from a coarser one) with that cutoff at 390 eV and a search for lower electronic and magnetic states, and are extrapolated from a smearing of 0.1 eV to none. PBEsol, RPBE and optB86b-vdW gave single points on the coarse mesh, with spin only where r²SCAN has moments and with those structures stretched to each one's own lattice, and take r²SCAN's correction for the mesh.", "definitions": "A solution energy is that of putting one guest atom in the crystal, and is positive where that costs energy. The guest comes from body-centred cubic K. A removed host atom goes to a reservoir at either of two limits. Each is where the host meets that pure element (hexagonal close-packed Hf; diamond) or, if that comes first, where the other element's vacancies cost nothing. Each method has its own limits, which are named as in r²SCAN. These are outer bounds, which ignore antisites, the host's other compounds and any that the guest would form. A relaxation volume is by how much the defect would swell a free crystal, from the cell's pressure. The strain energy is roughly what that swelling would take off the solution energy, and hasn't been taken off. A route's highest saddle includes the making of any vacancy, and so is its activation energy in equilibrium, along its easiest direction. Routes and sites that aren't listed aren't compared, and may be lower.", "known_errors": "These solution energies haven't been checked against measurements. In compounds, activation energies were on average 51% off the measured ones, and 9 of 10 were too high. That misses our mark for the values. In tests, a final mesh 1.6 times as dense moved 9 solution energies by 0.03 eV on average (0.9% of their size, and 0.06 eV at most). Cells of twice the size moved 15 solution energies by 0.05 eV on average (1.4% of their size, and 0.19 eV at most). VASP in our DFT code's place moved 9 solution energies by 0.01 eV on average (0.3% of their size, and 0.03 eV at most).", "doubts": ["Some of these results are doubtful; see the notes after them."], "host": {"name": "HfC", "structure": "rock salt", "space_group": "Fm-3m (225)", "r²SCAN lattice constants, Å": [4.641, 4.641, 4.641], "r²SCAN bulk modulus, GPa": 245, "supercell": "128 sites, at least 13.13 Å from their images", "formation energy, eV per atom": {"r²SCAN": -1.14, "PBEsol": -1.0, "RPBE": -0.97, "optB86b-vdW": -1.05}, "r²SCAN mean Bader charges, e": {"Hf": 2.07, "C": -2.07}, "r²SCAN chemical potentials, in eV from the pure elements'": {"Hf-rich (where C vacancies cost nothing)": {"Hf": -0.84, "C": -1.44}, "C-rich": {"Hf": -2.28, "C": 0.0}}}, "sites": {"on the Hf site": {"solution energy, eV": {"against pure Hf": {"r²SCAN": 10.27, "PBEsol": 10.09, "RPBE": 9.96, "optB86b-vdW": 9.76}, "Hf-rich (where C vacancies cost nothing)": {"r²SCAN": 9.43, "PBEsol": 9.3, "RPBE": 9.13, "optB86b-vdW": 9.08}, "C-rich": {"r²SCAN": 7.99, "PBEsol": 8.09, "RPBE": 8.01, "optB86b-vdW": 7.66}}, "agreement": "r²SCAN, PBEsol, RPBE and optB86b-vdW put its value against pure Hf from 9.76 to 10.27 eV, a spread of 5% of r²SCAN's value.", "in r²SCAN": {"guest's nearest atoms' distances, Å": {"C": [2.48, 2.48, 2.48, 2.48, 2.49, 2.49]}, "guest's Bader charge, e": 0.59, "guest's Bader volume, Å³": 12.4, "guest's moment, μB": 0.0, "relaxation volume, Å³": 9.1, "those distances in the perfect crystal, Å": {"C": [2.32, 2.32, 2.32, 2.32, 2.32, 2.32]}, "guest's distance from the site, Å": 0.0, "largest move of a host atom, Å": 0.16, "strain energy of the fixed cell, eV": 0.04, "atoms around the guest (x y z from it, Å)": "C -2.48 0.00 0.00; C 0.00 0.00 2.48; C 0.00 -2.48 0.00; C 0.00 0.00 -2.48; C 0.00 2.49 0.00; C 2.49 0.00 0.00; Hf -2.32 0.00 2.32; Hf 2.32 -2.32 0.00; Hf -2.32 2.32 0.00; Hf 0.00 -2.32 2.32; Hf 0.00 2.32 -2.32; Hf 2.32 0.00 -2.32; Hf -2.32 -2.32 0.00; Hf 0.00 -2.32 -2.32; Hf -2.32 0.00 -2.32; Hf 0.00 2.32 2.32; Hf 2.32 2.32 0.00; Hf 2.32 0.00 2.32"}}}, "compared": {"Hf-rich (where C vacancies cost nothing)": {"each route's highest saddle over the guest on its lowest site, eV": {"by Hf vacancies": {"r²SCAN": 9.36, "PBEsol": 9.26, "RPBE": 8.22, "optB86b-vdW": 9.61}}}, "C-rich": {"each route's highest saddle over the guest on its lowest site, eV": {"by Hf vacancies": {"r²SCAN": 7.92, "PBEsol": 8.04, "RPBE": 7.1, "optB86b-vdW": 8.19}}}}, "notes_on_the_results": {"doubts": ["The route by Hf vacancies has doubts, which its own record lists."]}, "run_times": ["r²SCAN relaxation of the perfect supercell, in our DFT code (128 atoms): 133 s on 16 vCPUs (AMD EPYC).", "r²SCAN single points at the full cutoff, on the fine mesh with a search for lower electronic states, and on the coarse mesh, in our DFT code (128 atoms): 695 s on 32 vCPUs (AMD EPYC).", "single points in PBEsol, RPBE, optB86b-vdW, in our DFT code (128 atoms): 339 s on 8 vCPUs (AMD EPYC).", "relaxations of a reference crystal or molecule in each functional, in our DFT code, 8 runs (2 to 8 atoms): 4 to 20 s each on 8 vCPUs (AMD EPYC).", "a search for single sites' forms with the learned potential PET-OMat-S 1.0, which only proposes structures (128 atoms): 71 s on 4 vCPUs (AMD EPYC).", "r²SCAN relaxations of one site, in our DFT code (128 atoms): 156 s on 8 vCPUs (AMD EPYC 9755).", "r²SCAN single points at the full cutoff, on the fine mesh with a search for lower electronic states, and on the coarse mesh, in our DFT code (128 atoms): 49 s on one H100.", "single points in PBEsol, RPBE, optB86b-vdW, in our DFT code (128 atoms): 10 s on one H100."]}